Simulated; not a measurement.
{"formula": "TaO2", "space_group": "Pbca", "property": "surface energy and work function", "of": {"face": "(0 1 0)", "termination": "half a plane of O, with Ta at 1.09 Å, O at 2.20 Å, O at 2.36 Å, Ta at 3.47 Å, 2 O at 4.59 Å and Ta at 5.70 Å beneath it as cut"}, "method": {"name": "r²SCAN on a slab", "program": "dft", "known_error": "In our r²SCAN tests, work functions were 0.2 eV too low on average and up to 0.7 (37 faces of 16 crystals), and five elements' mean surface energies within 21% of measurement; compounds' are untested."}, "notes": ["The surface stress is rough: in our test on one face of a metal, it went from 0.8 to 1.9 N/m with the mesh and the thickness.", "The cut leaves half of one plane on each side, and a face that ends in a whole plane can have very different values.", "The cut breaks 13.3 Ta–O (2.01 Å) and 6.6 Ta–Ta (2.75 Å) bonds per nm², for the two new faces together.", "The slab is bare and stoichiometric. A learned potential (PET-OMat) chose its cut and starting positions, from which r²SCAN relaxed it. A reconstruction may have been missed, and no other thickness was tried.", "The values leave out spin–orbit coupling."], "caution": "The crystal's structure or ground state is in some doubt; see the notes after the results.", "values": {"surface_energy_J_per_m2": 1.49, "work_function_eV": 5.04, "tensile_surface_stress_averaged_over_directions_N_per_m": -3.3, "outer_atoms_move_out_from_slab_middle_A": {"O": {"least": -0.19, "greatest": 0.0}}}, "structure": {"cell": {"a": 5.293, "b": 9.224, "c": 5.696}, "sites": [["Ta", "8c", 0.0934, 0.1207, 0.111], ["O", "8c", 0.0707, 0.7417, 0.1083], ["O", "8c", 0.2543, 0.5027, 0.3606]], "relaxed_in": "r²SCAN", "starting_structure": "a guess, made by putting other elements into another crystal's structure, and relaxing or resizing it with learned potentials", "slab": {"atoms": 96, "thickness_A": 18.4, "surface_cell": {"a": 5.29, "b": 11.39, "gamma": 90.0}}}, "ground_state": {"method": "r²SCAN", "program": "dft", "energy_above_hull_meV_per_atom": 50, "magnetic_order": "none"}, "notes_on_the_results": {"notes": ["Relaxing doubles the face's cell.", "Another cut of this face gives 1.82 J/m².", "The remaining notes are on the crystal's structure and ground state.", "Another structure of this formula, in space group I4_1/a, lies 11 meV per atom below the crystal.", "The ground state's bands, in r²SCAN, touch or overlap only slightly, and that functional can close a real gap.", "Spin–orbit coupling takes the ground state's density of states at the Fermi level from 0.05 to 0.01 per eV per atom."]}, "run_times": {"this_property": ["The learned potential PET-OMat, first guess at the structure, which DFT may not use (24 atoms): 8 s on 4 vCPUs (AMD EPYC).", "The learned potential PET-OMat, screening and relaxations of candidate slabs, 4 runs: from 13 s (at most 112 atoms) to 7.1 min (at most 112 atoms, 12 faces) on 16 vCPUs, summing to 13 min.", "r²SCAN relaxation in a fixed cell, 5 runs (cell with vacuum): from 1.8 min (72 atoms, 20 k-points, 12 steps) to 14 min (168 atoms, 8 k-points, 16 steps) on 16 vCPUs (AMD EPYC), summing to 34 min.", "r²SCAN single point, 9 runs: from 28 s (24 atoms, 880 k-points) to 5.7 min (168 atoms, 18 k-points, cell with vacuum) on 16 vCPUs (AMD EPYC), summing to 21 min.", "Together these used 18 vCPU-hours.", "These runs were for 5 cuts of its faces together."]}}